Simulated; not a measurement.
{"formula": "C4H6ClLiN2", "space_group": "Pca2_1", "property": "lattice thermal conductivity", "of": {"temperature_K": 600}, "method": {"name": "the phonons' Boltzmann equation with three-phonon, four-phonon and isotope scattering, and wave-like tunnelling between branches, on forces from r²SCAN+rVV10", "program": "The DFT code, phono3py 4.13 and FourPhonon 1.3, with our own scripts for the force constants", "known_error": "In our tests near 300 K, some in PBEsol, crystals that were too anharmonic for this method or had imaginary modes came out at 0.3 to 4 times the measured value."}, "notes": ["An element's sites are numbered in the order in which the structure lists them.", "Wavevectors q are in the reciprocal axes of the conventional cell.", "The remaining notes are on the crystal's structure and ground state.", "The gap in r²SCAN+rVV10 is typically 20 to 30% too narrow, by our tests."], "caution": "Some of these results are doubtful; see the notes after them.", "values": {"conductivity_W_per_m_K": null}, "structure": {"cell": {"a": 7.314, "b": 12.558, "c": 7.405}, "sites": [["Li", "4a", 0.0927, 0.2463, 0], ["C", "4a", 0.0432, 0.8801, 0.0411], ["C", "4a", 0.0481, 0.9942, 0.0242], ["C", "4a", 0.0826, 0.5476, 0.0289], ["C", "4a", 0.2288, 0.6219, -0.0008], ["N", "4a", 0.0535, 0.0856, 1.0103], ["N", "4a", 0.1517, 0.6804, 0.4777], ["H", "4a", -0.0303, 0.5884, 0.097], ["H", "4a", 0.0009, 0.8435, 0.9137], ["H", "4a", 0.0552, 0.1436, 0.6446], ["H", "4a", 0.0343, 0.5173, 0.8995], ["H", "4a", 0.1321, 0.4806, 0.1101], ["H", "4a", 0.1786, 0.8507, 0.0776], ["Cl", "4a", 0.22, 0.3035, 0.2688]], "relaxed_in": "r²SCAN+rVV10", "starting_structure": "a measured one from the Crystallography Open Database"}, "ground_state": {"method": "r²SCAN+rVV10", "program": "dft", "energy_above_hull_meV_per_atom": 210, "magnetic_order": "none"}, "notes_on_the_results": {"notes": ["The conductivity isn't settled, since at 600 K the calculated widths of its phonons are on average 94.1% of their frequencies, counting none as over 100%, and we trust this perturbation theory only up to 8%. Without four-phonon scattering, whose calculated rates are unsure once they are so high, the mean width would be 19.8%. The fitted force constants give no imaginary phonon.", "The mesh of phonons is too coarse for it. Much of the heat would pass by tunnelling between modes, which this method overestimates in a crystal of weakly bound layers, chains or molecules. The solution itself came to 1.79 W/(m K), as a mean over directions. That and the figures below may be far off, and count as no values. In our tests, crystals that were too anharmonic mostly came out at 0.4 to 0.9 times their measured conductivities, but CuI at 4 times. The force constants were fitted to the forces in 70 randomly displaced supercells, with Born charges found by perturbation theory with r²SCAN.", "By direction, the solution came to 1.90 W/(m K) along a, 2.01 along b and 1.47 along c. The lowest isn't settled, since much of it is tunnelling between modes, which this method overestimates across weakly bound layers or chains. The middle principal value, 1.90, may be too high, since 100% of it is tunnelling between modes, which this method overestimates across weakly bound chains or molecules.", "The heat capacity is 2.27 MJ/(m³ K). In displacements as large as classical thermal motion's, the cubic forces are 26% of the harmonic ones. The strongest bonds set that figure, which says little of a loosely held atom. Over all the modes, most of which carry little heat, the phonons' widths are on average 94.1% of their frequencies, and would be 19.8% without four-phonon scattering. Four-phonon collisions make 93% of the scattering of those that carry the heat.", "Half of the heat is carried by phonons below 431 cm⁻¹, and nine tenths below 1382, in a spectrum that reaches 3126 and whose widest gap runs from 1450 to 2316. Half is carried by free paths of over 0.00 nm, in modes that hold 1.9% of the heat capacity. Half is carried by phonons that are faster than 0.57 km/s, and half by those that live longer than 0.01 ps. These medians follow whichever modes still carry the heat, so more scattering can raise them.", "By frequency, in steps of 200 cm⁻¹ from zero, the shares of the heat are 32, 5, 38, 0, 2, 11 and 8%, with 4% above 1400. By branch, counted from the lowest at each wavevector, the first 6 carry 18, 5, 1, 1, 0 and 1%, and the other 162 together 75%.", "These are the 8 modes with the largest shares of the heat on this mesh of 75 wavevectors, each with its number of equivalent wavevectors, its frequency, speed and lifetime, and their joint share: branch 87 at q = (1/5, 0, 1/5), ×4, 436 cm⁻¹, 0.82 km/s, 0.04 ps, 9.1%; branch 1 at q = (0, 0, 1/5), ×2, 12 cm⁻¹, 1.4 km/s, 0.01 ps, 4.8%; branch 1 at q = (1/5, 0, 1/5), ×4, 24 cm⁻¹, 1.6 km/s, 0.00 ps, 4.7%; branch 88 at q = (0, 1/3, 1/5), ×4, 441 cm⁻¹, 1.0 km/s, 0.01 ps, 2.9%; branch 111 at q = (0, 0, 2/5), ×2, 1059 cm⁻¹, 0.30 km/s, 0.32 ps, 2.8%; branch 1 at q = (0, 1/3, 0), ×2, 14 cm⁻¹, 1.3 km/s, 0.00 ps, 2.2%; branch 87 at q = (1/5, 1/3, 1/5), ×8, 437 cm⁻¹, 0.75 km/s, 0.01 ps, 1.8%; branch 84 at q = (2/5, 0, 1/5), ×4, 430 cm⁻¹, 0.69 km/s, 0.01 ps, 1.6%. The modes nearest Γ also stand for the longer waves that the mesh misses, so their shares, and those of the lowest frequencies, depend on the mesh. The four-phonon rates are sampled at random, so the lifetime and share of a mode that is scattered mostly that way can be far off.", "It would be 3% higher without four-phonon scattering, the same with one isotope of each element, and the same by relaxation times. Tunnelling between modes gives 100% of it, or 1.8 W/(m K), which is left out of the shares of the heat above. In grains of 100 nm, whose walls scatter every phonon, it is 1.79 W/(m K), or 100% as much. That includes 1.8 W/(m K) of tunnelling, which was calculated again with the walls' scattering added to the modes' widths. Of the heat in those grains, tunnelling aside, half is carried below 431 cm⁻¹ and nine tenths below 1382, and the lowest three branches carry 23%. Tunnelling isn't calculated again for the mean values without four-phonon scattering and with one isotope of each element, but is held at 1.8 W/(m K).", "By the fitted force constants, the lowest optical mode at Γ is 20 cm⁻¹, with 44% of its kinetic energy on N (32% on N2 and 12% on N1), 31% on Cl and 14% on C; and the lowest mode of the waves that double the cell, at q = (0, 1/2, 0), is 17 cm⁻¹, moving the atoms mostly along c, with 31% of its kinetic energy on N (23% on N2), 29% on Cl and 28% on C (15% on C4 and 10% on C3). Under 40 cm⁻¹ the fit can be off by tens of cm⁻¹, and can hide a weak instability. A mode can be low because its atoms are heavy, so these shares needn't show which atom is held most loosely.", "At 600 K its phonons are strongly damped. Heat then also shifts their frequencies, which is left out, and can change the value by a third or more. The widths and the four-phonon share may be too high, and the conductivity too low, since the crystal has stiff bonds, with phonons up to 3126 cm⁻¹, and where such bonds swing, as in a molecular ion, this method can overstate four-phonon scattering. Hydrogen's zero-point motion is large, and its effect on the force constants is left out. In our test, r²SCAN gave LiH 1.5 times its measured conductivity, and NaH 3 times a pressed pellet's.", "In its harmonic spectrum, by frozen waves, a mode at Γ or on the zone's boundary is too soft, beside the calculation's noise, to be sure of its frequency or that it's real.", "The remaining notes are on the crystal's structure and ground state.", "Its volume ends 8% smaller than in the measured structure from which it began. The calculation leaves out thermal and zero-point expansion."]}, "run_times": {"this_property": ["Drawing of randomly displaced supercells: 10 s on 4 vCPUs (AMD EPYC).", "r²SCAN+rVV10 single point, 74 runs: from 5 s (168 atoms, 2 k-points) to 51 s (280 atoms, 2 k-points) on 16 vCPUs, summing to 21 min.", "r²SCAN DFPT permittivity and Born charges with their ground state (56 atoms, 18 k-points, further k-points of its own for the field's response): 45 s on 16 vCPUs (Intel Xeon).", "phono3py and FourPhonon, phonon Boltzmann transport with three-phonon scattering and randomly sampled four-phonon processes, after a fit of force constants to given forces (56 atoms, 75 three-phonon q-points): 15 min on 32 vCPUs (AMD EPYC).", "Together these used 14 vCPU-hours."]}}